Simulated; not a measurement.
{"formula": "Ba3Ga3NbSi2O14", "space_group": "P321", "property": "Seebeck coefficient against doping and temperature", "of": {"carriers": "holes"}, "method": {"name": "Boltzmann equation at a constant relaxation time, on HSE06's bands with spin–orbit coupling, as our own script fitted them to its levels and r²SCAN's", "program": "The DFT code and BoltzTraP2 26.3.1"}, "notes": ["BoltzTraP2 interpolated the bands from 42 k-points that symmetry leaves distinct, and misses further points near the edges by about 3 meV.", "Each mass is that of one parabolic band with as many holes and the same conductivity or Seebeck coefficient.", "The values without an axis are for grains of all orientations side by side.", "While one sign of carrier conducts, the coefficient depends on how the relaxation time changes with energy, and not on its length. The second set of values has scattering in proportion to the density of states, which in doped crystals missed measurements by more, nearly always falling short, and sometimes had the wrong sign.", "Doping only moves the Fermi level in the static crystal's bands, which is crude at 10²¹ per cm³. Phonon drag and polarons are left out, and whether the crystal can be so doped or so heated isn't calculated.", "The remaining notes are on the crystal's structure and ground state.", "In a wide-gap oxide of Ti, V, Nb, Ta, Mo or W, the gap in r²SCAN is typically 0 to 15% below the measured edge of absorption, by our tests."], "caution": "Some of these results are doubtful; see the notes after them.", "structure": {"cell": {"a": 8.537, "c": 5.2}, "sites": [["Ba", "3e", 0.4305, 0, 0], ["Ga", "3f", 0.7438, 0, 0.5], ["Nb", "1a", 0, 0, 0], ["Si", "2d", "1/3", "2/3", 0.4805], ["O", "2d", "1/3", "2/3", 0.7872], ["O", "6g", 0.1096, 0.8925, 0.7737], ["O", "6g", 0.1758, 0.701, 0.3549]], "relaxed_in": "r²SCAN", "starting_structure": "a calculated one from the Materials Project"}, "values": {"net_doping_per_cm3": [1e+18, 1e+19, 1e+20, 1e+21], "seebeck_coefficient_microvolt_per_K": {"300 K": [702, 504, 306, 115], "600 K": [770, 572, 374, 178], "900 K": [814, 616, 418, 221]}, "seebeck_coefficient_with_scattering_by_density_of_states_microvolt_per_K": {"300 K": [660, 461, 263, 67], "600 K": [732, 533, 335, 137], "900 K": [778, 580, 382, 184]}, "seebeck_coefficient_by_axis_microvolt_per_K": {"a": {"300 K": [718, 520, 323, 139], "600 K": [800, 602, 404, 211], "900 K": [853, 655, 457, 262]}, "c": {"300 K": [698, 500, 302, 108], "600 K": [761, 562, 364, 166], "900 K": [798, 600, 401, 203]}}, "conductivity_over_relaxation_time_1e18_per_ohm_m_s": {"300 K": [0.0058, 0.058, 0.56, 4.4], "600 K": [0.0029, 0.029, 0.29, 2.4], "900 K": [0.0018, 0.018, 0.18, 1.6]}, "conductivity_over_relaxation_time_by_axis_1e18_per_ohm_m_s": {"a": {"300 K": [0.0018, 0.018, 0.17, 1.4], "600 K": [0.0011, 0.011, 0.11, 0.95], "900 K": [0.00077, 0.0077, 0.077, 0.72]}, "c": {"300 K": [0.014, 0.14, 1.3, 10], "600 K": [0.0066, 0.066, 0.65, 5.4], "900 K": [0.0038, 0.038, 0.38, 3.3]}}, "fermi_level_below_the_valence_band_top_eV": {"300 K": [-0.16, -0.1, -0.04, 0.03], "600 K": [-0.38, -0.27, -0.15, -0.02], "900 K": [-0.63, -0.45, -0.27, -0.08]}, "conductivity_mass_in_electron_masses": {"300 K": [4.9, 4.9, 5.0, 6.5], "600 K": [9.7, 9.7, 9.8, 12], "900 K": [16, 16, 16, 18]}, "seebeck_mass_in_electron_masses": {"300 K": [5.0, 5.0, 5.0, 4.3], "600 K": [4.3, 4.3, 4.2, 3.9], "900 K": [4.0, 4.0, 4.0, 3.8]}, "highest_power_factor_over_relaxation_time_1e10_W_per_m_K2_s": {"300 K": 7.4, "600 K": 7.8, "900 K": 7.8}, "doping_at_that_power_factor_per_cm3": {"300 K": 4e+20, "600 K": 8e+20, "900 K": 1e+21}, "seebeck_coefficient_at_that_power_factor_microvolt_per_K": {"300 K": 186, "600 K": 197, "900 K": 221}, "gap_of_these_bands_eV": 5.2}, "ground_state": {"method": "r²SCAN", "program": "dft", "energy_above_hull_meV_per_atom": 0, "magnetic_order": "none"}, "notes_on_the_results": {"notes": ["The bands are r²SCAN's, corrected by a fit to HSE06's own levels at 36 k-points. Near the edges the fit misses a point that is left out of it by about 1 meV, on average.", "The bands have a gap of 5.20 eV, against a gap of 4.09 eV in r²SCAN with spin–orbit coupling.", "Within 0.3 eV of their top, the valence bands have maxima at K (one valley), at a point near k = (0, 0, 0.31) (2 valleys, 0.04 eV lower), at a point near k = (0.35, 0, 0.19) (2 valleys, with one spin, 0.13 eV lower), at a point near k = (0, 0, 0.15) (2 valleys, with one spin, 0.14 eV lower) and further off at other points. Here k is in the reciprocal axes of the conventional cell. Valleys with a barrier of under 15 meV between them count as one. Where the coupling parts the spins, a valley that is named for a point may lie beside it.", "The highest power factor is sought among the dopings of 10¹⁷ to 10²¹ per cm³ that give the coefficient the carriers' own sign, and leave the Fermi level within 0.5 eV of the gap. At 900 K it is still rising at one of those limits."], "on_the_method": {"known_error": "In our only tests with gaps over 1 eV in r²SCAN, on three oxides and TiCoSb, whose gaps reach 2.2 eV, it fell short of all 14 measured coefficients, typically by a third."}}, "run_times": {"this_property": ["r²SCAN+SOC single point with band energies, 3 runs (23 atoms, 36 k-points): from 23 s (bands at 6 k-points) to 55 s (bands at 46 k-points) on 16 vCPUs (AMD EPYC), summing to 1.8 min.", "Gaussian-process model of a hybrid's correction to the bands, 3 runs: 1 s each on 4 vCPUs (AMD EPYC), summing to 3 s.", "HSE06+SOC single point with band energies, 4 runs (23 atoms, 16 k-points, light settings): from 3.1 min (bands at 6 k-points) to 4.7 min (bands at 9 k-points) on 32 vCPUs (AMD EPYC), summing to 16 min.", "BoltzTraP2, band interpolation and Boltzmann transport (23 atoms, 34 bands, 42 irreducible k-points): 6 s on 4 vCPUs (AMD EPYC).", "BoltzTraP2, band interpolation and search for valleys (23 atoms, 34 bands, 42 irreducible k-points): 2 s on 4 vCPUs (AMD EPYC).", "Together these used 8.9 vCPU-hours."]}}